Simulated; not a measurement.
{"property": "hyperfine couplings of a paramagnetic defect, as ESR and ENDOR would see them", "host": "orthorhombic Si₂N₂O", "formula": "Si2N2O", "defect": "O on a site of N next to an interstitial H", "symbol": "O_N–H_i", "charge": 1, "spin_S": "1/2", "method": "Every coupling is calculated by DFT, and not measured, in the plane-wave PAW program VASP 6.6.1 (a patched build), with the tensors as in Szász, Hornos, Marsman and Gali (Phys. Rev. B 88, 075202). Each is under its method's name: the screened hybrid HSE06; DD-PBE0, an unscreened hybrid with a share of 1/ε∞ = 0.311 of exact exchange (with ε∞ from r²SCAN in our DFT code); the meta-GGA r²SCAN; or the GGA PBEsol. With less exact exchange a trapped carrier tends to spread further. The cell has 160 sites, on r²SCAN's lattice from our DFT code, with the Γ point alone, a cutoff of 400 eV and the PAW files H, N, O and Si_GW. The starting structure and the spin came from an earlier search over sites, shapes and spins, in r²SCAN and HSE06 in our DFT code. HSE06 relaxed it at that spin, aiming at forces under 0.05 eV/Å. Each method was then made self-consistent at that one structure and spin, from HSE06's orbitals. The contact term includes VASP's perturbative term for the core's polarisation at N and O, which VASP finds with a GGA's potential in every method. It leaves out the frozen core's polarisation at Si. The calculation is scalar-relativistic, with no spin–orbit coupling, and so has no g shift and no orbital term. It has no vibrations either. Nuclear spins, moments and abundances are from EasySpin's table, after Stone (IAEA INDC(NDS)-0658 and 0650).", "lab_check": "For nuclei other than transition-metal guests' own, the method passed its check against 73 measured couplings of 45 centres: HSE06's median error in a coupling's size was 7%, with 65 within 30%. DD-PBE0's was 7%, r²SCAN's 10% and PBEsol's 19%. HSE06's median error in 16 measured quadrupole couplings' sizes was 8%, and 58 of 71 centres had the point group of their source's model. Signs weren't checked, and many of the measured values were read from abstracts or from others' tables. Another 8 measured centres have no finished calculation.", "known_error": "In tests in HSE06 on a few centres, the largest coupling of the atom with the most spin changed by up to 7% in a cell twice as large (5 centres, in SiC, AlN, Si₃N₄ and HfO₂), by up to 3% with a higher cutoff and finer grids (9 centres), and by under 1% when relaxed further (10). In the first two of those tests, weaker couplings changed by up to 11% and 6%. All of those were at the Γ point. For five more centres in smaller cells of InGaZnO₄, In₂O₃ and ZnO, three of them at a mean-value point, the higher cutoff and finer grids changed none by over 4%. In narrower gaps the spin reaches further, and the errors are larger: for Se⁺ in Si, in PBEsol, 512 sites on a mesh changed the nearest Si's coupling by about 20%, and a weaker one by over a factor of two. Each PAW file was tested on a few small radicals or free ions, against all-electron X2C in PySCF in the same functional, with the coupling's operator by our own code. Each isotope below has VASP's error in a for the worst test with s-like spin, and for the worst with pure p or d spin, whose a comes from polarisation alone, where there was such a test. Those errors are percentages of the all-electron HSE06 value, and a positive one lies on the side away from zero. With p or d spin, much of r²SCAN's and PBEsol's difference from HSE06 in a is this error in the core's treatment, so b and the atoms' spins compare the functionals more fairly. The field gradients weren't tested in that way. Quadrupole couplings of B, Zn, Ga, Ge and In may be somewhat off. Searching 61 defects again, with three times the random moves, found a lower state at 7 of their 183 stable charges (4%).", "definitions": "Couplings are for H = S·A·I, with the state's whole spin S, and include the sign of the isotope's magnetic moment. The isotropic part a is the contact term. The axial part b is half of the dipolar principal value of largest size, so an axial tensor has a + 2b along its axis and a − b across it. At g = 2, 28.0 MHz splits a line by 1 mT. Vzz is the electric field gradient's principal value of largest size, and η is |Vxx − Vyy|/|Vzz|. In the methods other than HSE06, b and Vzz are from the principal values whose axes lie nearest to HSE06's. An atom's spin is the net spin, in electrons, of all the space that is nearer to it than to any other atom, so a vacancy's is shared among its neighbours. The parts by angular momentum are those within its PAW sphere, which misses much of a diffuse orbital and can take in some of a neighbour's. Places are in Å from the defect's middle. They and the axes are in the Cartesian frame of the primitive cell below. A small v is a vacancy.", "notes": ["In the search this charge was never the lowest, at any Fermi level in the gap, so it would be seen only out of equilibrium, as after light or irradiation."], "structure_in_HSE06": {"in_words": "One H lies between the sites, with 2 O at 2.34 to 2.42 Å and 2 N at 2.52 to 2.53 Å. One O lies on a 3-fold site of N, with 3 Si at 1.77 to 1.80 Å. Those two atoms are 2.90 Å apart.", "atoms_as_element_x_y_z_spin": ["H 1.22 0.68 -0.38 0.85", "O -1.22 -0.68 0.38 0.00", "Si -1.66 -0.84 2.09 0.00", "Si -0.32 -1.99 -0.41 0.00", "Si -1.66 0.87 -0.42 0.00", "O 1.20 -1.64 -0.11 0.03"]}, "spin_on_all_atoms_by_element": {"HSE06": {"H": 0.85, "N": 0.09, "O": 0.06, "Si": 0.0}, "DD-PBE0": {"H": 0.86, "N": 0.09, "O": 0.06, "Si": 0.0}, "r²SCAN": {"H": 0.83, "N": 0.1, "O": 0.07, "Si": 0.0}, "PBEsol": {"H": 0.82, "N": 0.1, "O": 0.07, "Si": 0.01}}, "isotopes": {"¹H": {"I": "1/2", "γ/2π_MHz/T": 42.577, "natural_abundance_percent": 99.9885, "tests_on_radicals": {"with s-like spin": {"all_electron_a_in_HSE06_MHz": 1440, "VASP's_error_percent": {"HSE06": 0, "r²SCAN": 1, "PBEsol": 0}}}}, "¹⁷O": {"I": "5/2", "γ/2π_MHz/T": -5.774, "Q_barn": -0.0256, "natural_abundance_percent": 0.038, "tests_on_radicals": {"with s-like spin": {"all_electron_a_in_HSE06_MHz": -275, "VASP's_error_percent": {"HSE06": 3, "r²SCAN": 15, "PBEsol": 6}}, "with pure p spin": {"all_electron_a_in_HSE06_MHz": -58.8, "VASP's_error_percent": {"HSE06": 5, "r²SCAN": 69, "PBEsol": 19}}, "VASP's_error_in_b_in_HSE06_percent": 2}}, "¹⁴N": {"I": "1", "γ/2π_MHz/T": 3.078, "Q_barn": 0.02044, "natural_abundance_percent": 99.632, "tests_on_radicals": {"with s-like spin": {"all_electron_a_in_HSE06_MHz": 127, "VASP's_error_percent": {"HSE06": 2, "r²SCAN": 13, "PBEsol": 5}}, "with pure p spin": {"all_electron_a_in_HSE06_MHz": 26.2, "VASP's_error_percent": {"HSE06": 6, "r²SCAN": 67, "PBEsol": 22}}, "VASP's_error_in_b_in_HSE06_percent": 3}}, "²⁹Si": {"I": "1/2", "γ/2π_MHz/T": -8.465, "natural_abundance_percent": 4.6832, "tests_on_radicals": {"with s-like spin": {"all_electron_a_in_HSE06_MHz": -416, "VASP's_error_percent": {"HSE06": 1, "r²SCAN": -5, "PBEsol": 2}}, "with pure p spin": {"all_electron_a_in_HSE06_MHz": -145, "VASP's_error_percent": {"HSE06": 3, "r²SCAN": -15, "PBEsol": 8}}, "VASP's_error_in_b_in_HSE06_percent": -1}}}, "about_the_shells": "No symmetry was imposed on the runs. The approximate point group has those of the crystal's operations that keep the nearby atoms within 0.07 Å (0.2 Å in a flexible network, if its bonds match), and the main spins and their couplings within 15%, in HSE06 or on a mesh if one was run. Spins and tensors are averaged over it, since the supercell and its k-point often have less symmetry than the defect. Where they split like nuclei by more than that, the group found is too low. A shell is the nuclei of one element that lie about as far from the defect's middle and whose principal values match within about 5% of the largest, by symmetry or by chance. Its values are their mean, and its place, neighbours and axis are those of one of them. Only the defect's own atoms, those with the most spin and the most strongly coupled are given, and none that lies nearly as close to the defect's image in the next cell. The values are for one frozen structure, whose spin can be gathered on fewer atoms than ESR finds. A real centre that hops or tunnels between like distortions shows their average, and one on another of the host's sites may differ.", "approximate_point_group": "C1", "shells": [{"nucleus": "¹H", "count": 1, "role": "the defect's own and the one with the most spin in HSE06", "place_Å": "1.22 0.68 -0.38", "neighbours": "2 O at 2.34 to 2.42 Å and 2 N at 2.52 to 2.53 Å", "spin_on_each_atom": {"HSE06": 0.853, "DD-PBE0": 0.856, "r²SCAN": 0.834, "PBEsol": 0.819}, "spin_in_its_sphere_in_HSE06": {"s": 0.38}, "isotropic_a_MHz": {"HSE06": 1418, "DD-PBE0": 1421, "r²SCAN": 1410, "PBEsol": 1315}, "axial_b_MHz": {"HSE06": 1.12, "DD-PBE0": 1.12, "r²SCAN": 1.05, "PBEsol": 1.08}, "principal_values_in_HSE06_MHz": [1421, 1418, 1416]}, {"nucleus": "¹⁷O", "count": 1, "role": "the defect's own", "place_Å": "-1.22 -0.68 0.38", "from_the_nearest_atom_with_the_most_spin_Å": 2.9, "neighbours": "3 Si at 1.77 to 1.80 Å", "spin_on_each_atom": {"HSE06": 0.003, "DD-PBE0": 0.003, "r²SCAN": 0.003, "PBEsol": 0.004}, "spin_in_its_sphere_in_HSE06": {"p": 0.002}, "isotropic_a_MHz": {"HSE06": -0.06, "DD-PBE0": -0.04, "r²SCAN": 0.07, "PBEsol": -0.38}, "core's_part_of_a_in_HSE06_MHz": 0.3, "axial_b_MHz": {"HSE06": -0.74, "DD-PBE0": -0.73, "r²SCAN": -0.72, "PBEsol": -0.71}, "principal_values_in_HSE06_MHz": [-1.54, 0.7, 0.67], "axis_of_b_in_HSE06": "0.88 0.46 -0.16", "quadrupole_coupling_eQVzz/h_MHz": {"HSE06": 6.54, "DD-PBE0": 6.56, "r²SCAN": 6.35, "PBEsol": 6.25}, "η_in_HSE06": 0.06}, {"nucleus": "¹⁷O", "count": 1, "place_Å": "1.20 -1.64 -0.11", "from_the_nearest_atom_with_the_most_spin_Å": 2.34, "neighbours": "2 Si at 1.60 to 1.65 Å", "spin_on_each_atom": {"HSE06": 0.03, "DD-PBE0": 0.029, "r²SCAN": 0.033, "PBEsol": 0.034}, "spin_in_its_sphere_in_HSE06": {"s": 0.003, "p": 0.022}, "isotropic_a_MHz": {"HSE06": -26.5, "DD-PBE0": -26.7, "r²SCAN": -31.1, "PBEsol": -27.3}, "core's_part_of_a_in_HSE06_MHz": 3.58, "axial_b_MHz": {"HSE06": -5.19, "DD-PBE0": -5.16, "r²SCAN": -5.99, "PBEsol": -5.5}, "principal_values_in_HSE06_MHz": [-36.9, -21.4, -21.3], "axis_of_b_in_HSE06": "-0.03 0.98 -0.18", "quadrupole_coupling_eQVzz/h_MHz": {"HSE06": -5.48, "DD-PBE0": -5.52, "r²SCAN": -5.23, "PBEsol": -5.14}, "η_in_HSE06": 0.16}, {"nucleus": "¹⁷O", "count": 1, "place_Å": "1.21 1.60 -2.62", "from_the_nearest_atom_with_the_most_spin_Å": 2.42, "neighbours": "2 Si at 1.61 to 1.62 Å", "spin_on_each_atom": {"HSE06": 0.021, "DD-PBE0": 0.021, "r²SCAN": 0.023, "PBEsol": 0.024}, "spin_in_its_sphere_in_HSE06": {"s": 0.002, "p": 0.016}, "isotropic_a_MHz": {"HSE06": -16.9, "DD-PBE0": -17.1, "r²SCAN": -19.8, "PBEsol": -16.6}, "core's_part_of_a_in_HSE06_MHz": 2.55, "axial_b_MHz": {"HSE06": -3.77, "DD-PBE0": -3.77, "r²SCAN": -4.27, "PBEsol": -3.95}, "principal_values_in_HSE06_MHz": [-24.4, -13.1, -13.1], "axis_of_b_in_HSE06": "0.00 -0.33 0.95", "quadrupole_coupling_eQVzz/h_MHz": {"HSE06": -5.35, "DD-PBE0": -5.39, "r²SCAN": -5.1, "PBEsol": -5.01}, "η_in_HSE06": 0.04}, {"nucleus": "¹⁴N", "count": 1, "place_Å": "-0.76 2.06 0.38", "from_the_nearest_atom_with_the_most_spin_Å": 2.53, "neighbours": "3 Si at 1.69 to 1.75 Å", "spin_on_each_atom": {"HSE06": 0.032, "DD-PBE0": 0.032, "r²SCAN": 0.037, "PBEsol": 0.037}, "spin_in_its_sphere_in_HSE06": {"s": 0.003, "p": 0.022}, "isotropic_a_MHz": {"HSE06": 7.04, "DD-PBE0": 7.17, "r²SCAN": 8.55, "PBEsol": 7.0}, "core's_part_of_a_in_HSE06_MHz": -1.69, "axial_b_MHz": {"HSE06": 1.99, "DD-PBE0": 1.99, "r²SCAN": 2.35, "PBEsol": 2.13}, "principal_values_in_HSE06_MHz": [11.0, 5.05, 5.04], "axis_of_b_in_HSE06": "0.79 -0.52 -0.32", "quadrupole_coupling_eQVzz/h_MHz": {"HSE06": -2.31, "DD-PBE0": -2.33, "r²SCAN": -2.2, "PBEsol": -2.13}, "η_in_HSE06": 0.16}, {"nucleus": "¹⁴N", "count": 1, "place_Å": "3.18 2.07 0.37", "from_the_nearest_atom_with_the_most_spin_Å": 2.52, "neighbours": "3 Si at 1.72 to 1.73 Å", "spin_on_each_atom": {"HSE06": 0.033, "DD-PBE0": 0.033, "r²SCAN": 0.039, "PBEsol": 0.038}, "spin_in_its_sphere_in_HSE06": {"s": 0.003, "p": 0.023}, "isotropic_a_MHz": {"HSE06": 6.4, "DD-PBE0": 6.55, "r²SCAN": 7.88, "PBEsol": 6.09}, "core's_part_of_a_in_HSE06_MHz": -1.76, "axial_b_MHz": {"HSE06": 2.05, "DD-PBE0": 2.05, "r²SCAN": 2.43, "PBEsol": 2.22}, "principal_values_in_HSE06_MHz": [10.5, 4.35, 4.34], "axis_of_b_in_HSE06": "0.81 0.50 0.32", "quadrupole_coupling_eQVzz/h_MHz": {"HSE06": -2.2, "DD-PBE0": -2.22, "r²SCAN": -2.08, "PBEsol": -2.01}, "η_in_HSE06": 0.05}, {"nucleus": "¹⁷O", "count": 1, "place_Å": "1.21 1.60 2.27", "from_the_nearest_atom_with_the_most_spin_Å": 2.81, "neighbours": "2 Si at 1.62 to 1.63 Å", "spin_on_each_atom": {"HSE06": 0.005, "DD-PBE0": 0.005, "r²SCAN": 0.005, "PBEsol": 0.006}, "spin_in_its_sphere_in_HSE06": {"p": 0.003}, "isotropic_a_MHz": {"HSE06": -0.31, "DD-PBE0": -0.34, "r²SCAN": -0.59, "PBEsol": -0.18}, "core's_part_of_a_in_HSE06_MHz": 0.61, "axial_b_MHz": {"HSE06": -1.06, "DD-PBE0": -1.05, "r²SCAN": -1.16, "PBEsol": -1.03}, "principal_values_in_HSE06_MHz": [-2.43, 0.84, 0.67], "axis_of_b_in_HSE06": "0.01 0.60 0.80", "quadrupole_coupling_eQVzz/h_MHz": {"HSE06": -5.38, "DD-PBE0": -5.41, "r²SCAN": -5.13, "PBEsol": -5.06}, "η_in_HSE06": 0.08}, {"nucleus": "²⁹Si", "count": 1, "place_Å": "4.07 0.82 -0.39", "from_the_nearest_atom_with_the_most_spin_Å": 2.85, "neighbours": "1 O at 1.62 Å and 3 N at 1.72 to 1.73 Å", "spin_on_each_atom": {"HSE06": -0.001, "DD-PBE0": -0.001, "r²SCAN": -0.001, "PBEsol": 0.0}, "spin_in_its_sphere_in_HSE06": {"p": -0.001, "d": -0.001}, "isotropic_a_MHz": {"HSE06": -1.18, "DD-PBE0": -1.18, "r²SCAN": -1.39, "PBEsol": -0.91}, "axial_b_MHz": {"HSE06": -0.54, "DD-PBE0": -0.54, "r²SCAN": -0.56, "PBEsol": -0.56}, "principal_values_in_HSE06_MHz": [-2.26, -0.66, -0.61], "axis_of_b_in_HSE06": "1.00 0.04 -0.06"}], "agreement_between_methods": {"about": "Each is against HSE06. The overlap is 1 − Σ|s − s′|/Σ(|s| + |s′|) over all atoms, and is 1 where their spins are the same. The counts and the mean are over the shells above that have a principal value of 5 MHz or more in HSE06, and the mean is of the changes' sizes, in the principal value whose axis lies nearest to that of HSE06's largest.", "DD-PBE0": {"overlap_of_the_atoms'_spins": 1.0, "shells_with_the_same_sign_of_a": "5 of 5", "same_strongest_shell": true, "mean_change_in_the_largest_principal_value_percent": 1}, "r²SCAN": {"overlap_of_the_atoms'_spins": 0.98, "shells_with_the_same_sign_of_a": "5 of 5", "same_strongest_shell": true, "mean_change_in_the_largest_principal_value_percent": 15}, "PBEsol": {"overlap_of_the_atoms'_spins": 0.97, "shells_with_the_same_sign_of_a": "5 of 5", "same_strongest_shell": true, "mean_change_in_the_largest_principal_value_percent": 3}}, "host_crystal": {"space_group": "Cmc2_1", "primitive_cell_Å": ["0.0000 0.0000 4.8559", "4.4423 2.7505 0.0000", "-4.4423 2.7505 0.0000"], "supercell_matrix": [[-2, 2, 1], [-2, -2, -1], [0, -2, 1]], "nearest_image_Å": 13.5}, "run_times": ["a rough start in PBEsol or PBEsol+U, an HSE06 relaxation, and the couplings in HSE06 and then in the three other methods, in VASP (161 atoms): 5,581 s on 16 vCPUs (AMD EPYC)."]}